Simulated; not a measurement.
{"formula": "C10H12N6O2", "space_group": "P2_1/c", "property": "electric field gradients and quadrupole couplings", "method": {"name": "r²SCAN+rVV10", "program": "dft", "known_error": "In our tests on 74 crystals, 83 quadrupole couplings of various elements lay typically 10% from the measured ones, and within 25% four times in five, though small ones can be far off."}, "notes": ["The gradients are for atoms at rest. Vzz is the tensor's principal value of largest size. A coupling is the size of eQVzz/h, for the isotope's tabulated quadrupole moment Q (Stone, IAEA, INDC(NDS)-0833, 2021). A site's number counts its element's sites in the structure's order.", "Our tests had no ²H, and no ¹⁴N in a molecule. Where water or a CH₃, NH₃ or NH₄ group turns, a measured coupling is an average, and can be far smaller.", "The remaining notes are on the crystal's structure and ground state.", "In a crystal of molecules, the gap in r²SCAN+rVV10 was typically 35 to 45% narrower than by G₀W₀ in our tests."], "caution": "Some of these results are doubtful; see the notes after them.", "values": {"sites": {"C1": {"Vzz_1e21_V_per_m2": -2.51, "asymmetry": 0.19}, "C2": {"Vzz_1e21_V_per_m2": -2.74, "asymmetry": 0.01}, "C3": {"Vzz_1e21_V_per_m2": -3.04, "asymmetry": 0.5}, "C4": {"Vzz_1e21_V_per_m2": 2.76, "asymmetry": 0.24}, "C5": {"Vzz_1e21_V_per_m2": 2.68, "asymmetry": 0.22}, "H1": {"Vzz_1e21_V_per_m2": 4.22, "asymmetry": 0.09, "isotope": "2H", "quadrupole_coupling_size_MHz": 0.292, "highest_NQR_line_MHz": 0.226}, "H2": {"Vzz_1e21_V_per_m2": 2.79, "asymmetry": 0.1, "isotope": "2H", "quadrupole_coupling_size_MHz": 0.193, "highest_NQR_line_MHz": 0.149}, "H3": {"Vzz_1e21_V_per_m2": 3.15, "asymmetry": 0.14, "isotope": "2H", "quadrupole_coupling_size_MHz": 0.218, "highest_NQR_line_MHz": 0.171}, "H4": {"Vzz_1e21_V_per_m2": 2.78, "asymmetry": 0.08, "isotope": "2H", "quadrupole_coupling_size_MHz": 0.192, "highest_NQR_line_MHz": 0.148}, "H5": {"Vzz_1e21_V_per_m2": 2.83, "asymmetry": 0.07, "isotope": "2H", "quadrupole_coupling_size_MHz": 0.196, "highest_NQR_line_MHz": 0.15}, "H6": {"Vzz_1e21_V_per_m2": 2.66, "asymmetry": 0.11, "isotope": "2H", "quadrupole_coupling_size_MHz": 0.184, "highest_NQR_line_MHz": 0.143}, "O": {"Vzz_1e21_V_per_m2": -14.3, "asymmetry": 0.84, "isotope": "17O", "quadrupole_coupling_size_MHz": 8.83, "highest_NQR_line_MHz": 2.4}, "N1": {"Vzz_1e21_V_per_m2": -9.09, "asymmetry": 0.47, "Vzz_axis": "at 40° to its shortest bond (to C)", "isotope": "14N", "quadrupole_coupling_size_MHz": 4.49, "highest_NQR_line_MHz": 3.89}, "N2": {"Vzz_1e21_V_per_m2": -8.35, "asymmetry": 0.58, "Vzz_axis": "at 40° to its shortest bond (to C)", "isotope": "14N", "quadrupole_coupling_size_MHz": 4.13, "highest_NQR_line_MHz": 3.69}, "N3": {"Vzz_1e21_V_per_m2": -4.67, "asymmetry": 0.17, "Vzz_axis": "at 87° to its shortest bond (to C)", "isotope": "14N", "quadrupole_coupling_size_MHz": 2.31, "highest_NQR_line_MHz": 1.83}}}, "structure": {"cell": {"a": 3.45, "b": 15.65, "c": 10.023, "beta": 100.73}, "sites": [["C", "4e", 0.0575, 0.1532, 0.2216], ["C", "4e", 0.3056, 0.2306, 0.3955], ["C", "4e", 0.3903, 0.0733, 0.4273], ["C", "4e", 0.3839, 0.0718, 0.5656], ["C", "4e", 0.5067, 0.0023, 0.3616], ["H", "4e", -0.1427, 0.0484, 0.9342], ["H", "4e", 0.0241, 0.5977, 0.3416], ["H", "4e", 0.0917, 0.111, 0.8586], ["H", "4e", 0.2849, 0.1268, 0.6157], ["H", "4e", 0.5227, 0.0047, 0.2549], ["H", "4e", 0.4657, 0.2486, 0.4949], ["O", "4e", 0.1134, 0.057, 0.9104], ["N", "4e", 0.0261, 0.7328, 0.3114], ["N", "4e", 0.134, 0.2181, 0.7994], ["N", "4e", 0.2654, 0.1481, 0.3516]], "relaxed_in": "r²SCAN+rVV10", "starting_structure": "a measured one from the Crystallography Open Database"}, "ground_state": {"method": "r²SCAN+rVV10", "program": "dft", "energy_above_hull_meV_per_atom": 233, "magnetic_order": "none"}, "notes_on_the_results": {"notes": ["By Löwdin's projections, N1's p orbital along the axis of Vzz holds 1.55 electrons, and the two across it 1.11 each on average; N2's p orbital along the axis of Vzz holds 1.51 electrons, and the two across it 1.13 each on average; N3's p orbital along the axis of Vzz holds 1.46 electrons, and the two across it 1.20 each on average. These counts move charge from anions to cations, so they compare only between sites with like neighbours, and to about 0.03 electron. In our tests such counts followed large changes of a gradient, but not always those of about 10%.", "Where the asymmetry is near 1, Vzz's sign and axis say little.", "The remaining notes are on the crystal's structure and ground state.", "The crystal's relaxation moved far from the starting structure.", "Its cell's a ends 7% shorter than in the measured structure from which it began. The calculation leaves out thermal and zero-point expansion."]}, "run_times": {"this_property": ["r²SCAN+rVV10 single point with electric field gradients (60 atoms, 80 k-points): 18 s on 16 vCPUs (AMD EPYC).", "r²SCAN+rVV10 single point (60 atoms, 80 k-points): 42 s on 16 vCPUs (Intel Xeon).", "Together these used 16 vCPU-minutes."]}}